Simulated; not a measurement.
{"formula": "Fr2NaCeF6", "space_group": "Fm-3m", "property": "relaxed structure and formation energy", "method": {"name": "r²SCAN+U (U = 1 eV on Ce)", "program": "dft", "known_error": "On oxides and halides of Ce and uranium in our tests, it missed measured formation enthalpies by 0.04 eV per atom on average."}, "notes": ["A learned potential took the relaxation's first steps, and DFT finished it. No distortion of lower symmetry was looked for, except any that an order of spins or orbitals brings, so the crystal may be unstable against one.", "The values with spin–orbit coupling rest on a further run, with no atom moved and the spins started along c. All the others leave it out.", "The hull is built from a list of measured and predicted phases of these elements, in the same method. Most of those were relaxed by a learned potential and then loosely by DFT, which in a few left the potential's cell as it was.", "The energies of the metals with a U, and of O₂, F₂ and Cl₂, each have a shift that is fitted to measured formation enthalpies.", "In our tests on fluorides of Cr and Co, the method favoured the metal's higher valence by about 0.2 eV per metal atom, which bears on the energy above the hull.", "The formation energy is relative to bcc Fr (a calculated form, as the solid has never been made), bcc Na, Ce's fitted energy and F₂'s fitted energy.", "Our list of phases has no other structure of this formula, so none was compared.", "Nearly all the compounds of Fr from which the hull is built are copies of like elements' compounds, so a missing competing phase is likelier than usual.", "Francium has no stable isotope, so this crystal is radioactive.", "The electrons with a U may settle in several states, and this is the lowest that a search found in this cell. The moment on Ce is the spin alone, without the orbital moment, which opposes the spin and is usually larger.", "The formation energy isn't corrected for spin–orbit coupling.", "In our tests on UO₂, CeO₂ and CeF₃, the gap in r²SCAN+U was about 1 to 3 eV too narrow (against the measured gaps in Chen and Kaltsoyannis, J. Phys. Chem. C 126, 11426, 2022; Lukens et al., Chemical Science, 2023; and Itoh et al., Journal of Luminescence, 2009).", "r²SCAN+U can choose the wrong magnetic order, or give one to a crystal that really has none."], "caution": "Some of these results are doubtful; see the notes after them.", "structure": {"cell": {"a": 9.305}, "sites": [["Fr", "8c", 0.25, 0.25, 0.25], ["Na", "4a", 0, 0, 0], ["Ce", "4b", 0.5, 0.5, 0.5], ["F", "24e", 0.2526, 0, 0]], "relaxed_in": "r²SCAN+U (U = 1 eV on Ce)", "before_relaxation": {"source": "a guess, made by putting other elements into another crystal's structure, with its cell estimated from like compounds, by learned potentials and a fit to DFT's volumes", "space_group": "Fm-3m", "cell": {"a": 9.308}, "sites": [["Fr", "8c", 0.25, 0.25, 0.25], ["Na", "4a", 0, 0, 0], ["Ce", "4b", 0.5, 0.5, 0.5], ["F", "24e", 0.2503, 0, 0]]}}, "values": {"formation_energy_eV_per_atom": -3.526, "energy_above_hull_meV_per_atom": 0, "band_gap_eV": 2.37, "gap_is_direct": true, "least_direct_gap_eV": 2.37, "density_g_per_cm3": 5.96, "volume_Å3_per_atom": 20.14, "magnetic_order": "ferromagnetic", "kind_of_order_is_decided_in_this_method": false, "net_moment_μB_per_formula_unit": 1.0, "band_gap_with_spin_orbit_eV": 2.3, "dimensions_of_bonding": 3, "is_polar": false, "nearest_neighbours_Å": {"Ce–F": 2.3, "Na–F": 2.35, "Fr–F": 3.29}, "neighbours": {"Fr": "12 F at 3.29 Å [FrF₁₂ cuboctahedron]", "Na": "6 F at 2.35 Å [NaF₆ octahedron]", "Ce": "6 F at 2.30 Å [CeF₆ octahedron]", "F": "1 Ce at 2.30 Å, 1 Na at 2.35 Å and 4 Fr at 3.29 Å"}, "lowest_mixture_of_other_formulas": [{"formula": "Fr3CeF6", "space_group": "C2/m", "share_of_atoms": 0.667, "formation_energy_eV_per_atom": -3.476, "structure_is_by_analogy": true}, {"formula": "NaCeF4", "space_group": "P3", "share_of_atoms": 0.2, "formation_energy_eV_per_atom": -3.984, "structure_is_by_analogy": true}, {"formula": "NaF", "space_group": "Fm-3m", "share_of_atoms": 0.133, "formation_energy_eV_per_atom": -2.962, "structure_is_from": "the Materials Project"}], "energy_above_that_mixture_meV_per_atom": -17}, "notes_on_the_results": {"notes": ["The lowest orders that were compared lie within 1 meV per magnetic atom of each other, so in this method the crystal would order only below about 10 K, if at all, unless other pairs of spins couple more strongly.", "Through its 6 F, Na shares corners with 6 Ce. Through its 6 F, Ce shares corners with 6 Na. That count leaves out Fr.", "The relaxed crystal is itself among the listed phases, one built by analogy with a form of Cs₂NaCeF₆.", "The magnetic order is undecided, since the lowest states are too close to rank with confidence.", "Occupations of the f shells' natural orbitals, out of 1 for each spin, with U = 1 eV on Ce: Ce, majority 1.00, 0.03 × 3, 0.01 × 3 and minority 0.03 × 3, 0.01 × 3, 0.00.", "The band gap is direct, at L. Both edges of the gap belong to the majority spin. The valence bands are as high at W, to within 0.01 eV."]}, "run_times": {"relaxation_and_ground_state": ["The learned potential PET-MAD, first guess at the structure, which DFT may not use (10 atoms): 11 s on 4 vCPUs (AMD EPYC).", "r²SCAN+U single point, 10 runs: from 4 s (10 atoms, 3×3×3 k-mesh, light settings) to 40 s (10 atoms, 4×4×4 k-mesh, spin-polarised) on 4 vCPUs, summing to 2.7 min.", "r²SCAN+U single point (20 atoms, 108 k-points, spin-polarised): 51 s on 16 vCPUs (Intel Xeon).", "r²SCAN+U search for the lowest filling of the orbitals, 2 runs (10 atoms, 16 k-points, spin-polarised, light settings): 6 to 12 s each on 4 vCPUs.", "r²SCAN+U relaxation (10 atoms, 4×4×4 k-mesh, spin-polarised, 4 steps): 34 s on 4 vCPUs (AMD EPYC).", "r²SCAN+U single point with band energies, 3 runs (10 atoms, spin-polarised): from 22 s (3×3×3 k-mesh, bands at 17 k-points) to 61 s (6×6×6 k-mesh, bands at 34 k-points) on 4 vCPUs, summing to 1.8 min.", "r²SCAN+U+SOC single point with band energies (10 atoms, 3×3×3 k-mesh, bands at 17 k-points): 22 s on 16 vCPUs (AMD EPYC).", "Together these used 42 vCPU-minutes."]}}